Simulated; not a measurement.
{"formula": "NbO(PO4)", "space_group": "Pnma", "property": "spin–orbit splittings at the band edges", "method": {"name": "r²SCAN with spin–orbit coupling", "program": "dft", "known_error": "In our tests on 11 semiconductors with no atom heavier than tellurium, r²SCAN's split-off energies were typically 5% under the measured ones (in Carrier and Wei, arXiv:cond-mat/0403409), while its gaps are usually too narrow, and its spin splittings have had only one test against measurement (Sakano et al., arXiv:1205.3005)."}, "notes": ["The bands, and so the gap, were made self-consistent with spin–orbit coupling, with no atom moved.", "The crystal has an inversion, which with time reversal keeps every level twofold, so no band's spins are split.", "Coordinates of k are in the reciprocal axes of the conventional cell.", "The remaining notes are on the crystal's structure and ground state.", "The gap in r²SCAN is typically 20 to 30% too narrow, by our tests."], "values": {"r²SCAN_gap_without_the_coupling_eV": 2.78, "r²SCAN_gap_with_the_coupling_eV": 2.77, "valence_top_at": "zone-boundary point k = (0.5, 0, 0.5)", "conduction_bottom_at": "Γ", "valence_spin_splitting_meV": 0, "valence_spin_splitting_coefficient_α_eV_Å": 0, "conduction_spin_splitting_meV": 0, "conduction_spin_splitting_coefficient_α_eV_Å": 0}, "structure": {"cell": {"a": 11.337, "b": 5.373, "c": 6.725}, "sites": [["Nb", "4c", 0.0624, 0.25, 0.1679], ["P", "4c", 0.3461, 0.25, 0.9726], ["O", "4a", 0, 0, 0], ["O", "4c", 0.2148, 0.25, 0.0286], ["O", "4c", 0.4179, 0.25, 0.1659], ["O", "8d", 0.1273, 0.5158, 0.3537]], "relaxed_in": "r²SCAN", "starting_structure": "a measured one from the Crystallography Open Database"}, "ground_state": {"method": "r²SCAN", "program": "dft", "energy_above_hull_meV_per_atom": 0, "magnetic_order": "none"}, "notes_on_the_results": {"notes": ["Without the coupling, neither edge is a threefold level that lies clear of the other bands, so no split-off energy is given."]}, "run_times": {"this_property": ["r²SCAN+SOC single point with band energies (28 atoms, 24 k-points, with a search for the band edges over many further k-points): 21 s on 16 vCPUs (AMD EPYC)."]}}